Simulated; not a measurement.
{"formula": "Tl5OCl2F", "space_group": "Cmc2_1", "property": "relaxed structure and formation energy", "method": {"name": "r²SCAN+rVV10", "program": "our DFT code"}, "notes": ["The values with spin–orbit coupling rest on a further run, with no atom moved. All the others leave it out. In our tests on six compounds, our DFT code and VASP differed by 0.01 eV per atom on average in the coupling's effect on the formation energy.", "The hull is built from a list of measured and predicted phases of these elements, in the same method. Most of those were relaxed by a learned potential and then loosely by DFT, which in a few left the potential's cell as it was.", "Without spin–orbit coupling, which lowers free atoms of Tl, Pb, Bi and Po, the cohesive energy is too high.", "A label such as Tl1 counts that element's sites, in the structure's order.", "The formation energy is relative to hcp Tl, O₂ molecules, Cl₂ molecules and F₂ molecules.", "Our list of phases has no other structure of this formula, so none was compared.", "The gap in r²SCAN+rVV10 is typically 20 to 30% too narrow, by our tests.", "With spin–orbit coupling a gap in r²SCAN+rVV10 is usually too narrow, so it needn't be nearer the real one than the gap without."], "caution": "Some of these results are doubtful; see the notes after them.", "structure": {"cell": {"a": 3.788, "b": 17.367, "c": 14.068}, "sites": [["Tl", "4a", 0, 0.0109, 0], ["Tl", "4a", 0, 0.1412, 0.2042], ["Tl", "4a", 0, 0.1846, 0.6142], ["Tl", "4a", 0, 0.2264, 0.8575], ["Tl", "4a", 0, 0.4602, 0.237], ["O", "4a", 0, 0.2731, 0.218], ["Cl", "4a", 0, 0.3433, 0.5288], ["Cl", "4a", 0, 0.4156, 0.8872], ["F", "4a", 0, 0.077, 0.8402]], "relaxed_in": "r²SCAN+rVV10", "before_relaxation": {"source": "a calculated one from the Alexandria database", "space_group": "Cmc2_1", "cell": {"a": 4.123, "b": 17.86, "c": 14.094}, "sites": [["Tl", "4a", 0, 0.0041, 0], ["Tl", "4a", 0, 0.1483, 0.2292], ["Tl", "4a", 0, 0.1953, 0.6165], ["Tl", "4a", 0, 0.2184, 0.874], ["Tl", "4a", 0, 0.4333, 0.2379], ["O", "4a", 0, 0.2875, 0.235], ["Cl", "4a", 0, 0.3539, 0.5515], ["Cl", "4a", 0, 0.4059, 0.9038], ["F", "4a", 0, 0.0742, 0.8445]]}}, "values": {"formation_energy_eV_per_atom": -1.122, "energy_above_hull_meV_per_atom": 64, "cohesive_energy_eV_per_atom": 3.14, "band_gap_eV": 1.75, "gap_is_direct": false, "least_direct_gap_eV": 1.96, "density_g_per_cm3": 8.09, "volume_Å3_per_atom": 25.71, "magnetic_order": "none", "formation_energy_with_spin_orbit_eV_per_atom": -1.041, "band_gap_with_spin_orbit_eV": 1.61, "least_direct_gap_with_spin_orbit_eV": 1.81, "dimensions_of_bonding": 3, "is_polar": true, "nearest_neighbours_Å": {"Tl–O": 2.3, "Tl–F": 2.47, "Tl–Cl": 2.97}, "neighbours": {"Tl1": "1 F at 2.53 Å and 4 Cl (2 at 2.97 and 2 at 3.19 Å)", "Tl2": "1 O at 2.30 Å and 4 Cl (2 at 3.12 and 2 at 3.34 Å)", "Tl3": "2 O at 2.50 Å (98° apart) and 1 Cl at 3.01 Å [TlO₂Cl trigonal pyramid]", "Tl4": "1 F at 2.60 Å, 2 O at 2.73 Å and 3 Cl (2 at 3.30 and 1 at 3.31 Å) [TlFO₂Cl₃ octahedron, angles 70 to 106°]", "Tl5": "2 F at 2.47 Å (100° apart) and 1 Cl at 3.02 Å [distorted TlF₂Cl trigonal pyramid]", "O": "5 Tl (1 at 2.30, 2 at 2.50 and 2 at 2.73 Å)", "Cl1": "7 Tl at 3.01 to 3.30 Å", "Cl2": "6 Tl at 2.97 to 3.34 Å", "F": "4 Tl (2 at 2.47, 1 at 2.53 and 1 at 2.60 Å)"}, "shortest_distances_of_other_pairs_Å": {"Tl–Tl": 3.5}, "lowest_mixture_of_other_formulas": [{"formula": "TlCl", "space_group": "Pm-3m", "share_of_atoms": 0.444, "formation_energy_eV_per_atom": -1.214, "structure_is_from": "the Materials Project"}, {"formula": "Tl2O", "space_group": "R-3m", "share_of_atoms": 0.333, "formation_energy_eV_per_atom": -0.68, "structure_is_from": "the Materials Project"}, {"formula": "TlF", "space_group": "Pbcm", "share_of_atoms": 0.222, "formation_energy_eV_per_atom": -1.889, "structure_is_from": "the Materials Project"}], "energy_above_that_mixture_meV_per_atom": 64}, "notes_on_the_results": {"notes": ["DFT reaches this structure both by itself and after a learned potential has taken the relaxation's first steps. No distortion of lower symmetry was looked for, except any that an order of spins or orbitals brings, so the crystal may be unstable against one.", "The crystal's relaxation moved far from the starting structure.", "Through its 0 to 2 O, 1 to 4 Cl and 0 to 2 F, each Tl shares a face with 0 to 1 Tl, edges with 2 to 9 Tl, and corners with 7 to 13 Tl (Tl–Cl/O/F–Tl 71 to 163°).", "No moments survive from a start with parallel spins.", "The band gap is indirect, from a point near k = (0, 0.38, 0) to a point near k = (0.47, 0.32, 0). The least direct gap lies at a point near k = (0, 0.17, 0). Here k is in the reciprocal axes of the conventional cell."], "on_the_method": {"known_error": "On compounds with a large volume per atom in our tests, it missed measured formation enthalpies by 0.06 eV per atom and volumes by 1.7% on average. Its competing phases and elements may have used any of our builds. Put on one zero, their energies agreed within 0.13 meV per atom in nine of ten, but about one magnetic run in fifty ended in another state."}}, "run_times": {"relaxation_and_ground_state": ["The learned potential PET-MAD, first guess at the structure, which DFT may not use (18 atoms): 16 s on 4 vCPUs (AMD EPYC).", "Our DFT code, r²SCAN+rVV10 single point, 3 runs (18 atoms, 20 k-points): from 25 s to 39 s (spin-polarised) on 4 vCPUs (Intel Xeon), summing to 1.7 min.", "Our DFT code, r²SCAN+rVV10 relaxation, 4 runs (18 atoms): from 19 s (20 k-points, 6 steps) to 36 s (20 k-points, 13 steps) on 16 vCPUs (Intel Xeon), summing to 1.7 min.", "Our DFT code, r²SCAN+rVV10 single point with band energies, 3 runs (18 atoms, 20 k-points): from 17 s (bands at 52 k-points) to 23 s (bands at 53 k-points) on 16 vCPUs (Intel Xeon), summing to 57 s.", "Our DFT code, r²SCAN+rVV10+SOC single point with band energies, 2 runs (18 atoms, 20 k-points): 24 s (with a search for the band edges over many further k-points) and 27 s (bands at 12 k-points) on 16 vCPUs.", "Together these used 64 vCPU-minutes."]}}